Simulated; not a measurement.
{"formula": "Li3Sc(BO3)2", "space_group": "P2_1/c", "property": "refractive index and optical absorption", "method": {"name": "r²SCAN by independent particles, moved to HSE06's gap, without excitons, local fields, phonons or spin–orbit coupling", "program": "dft", "known_error": "In our tests on 54 crystals with direct gaps over 1.2 eV, it missed the refractive index measured below the gap by 3% on average, while Abbe numbers were about a quarter too high, and absorption near the edge was often only half the measured."}, "notes": ["The onsets share the error of HSE06's gap. In our tests on 19 crystals other than halides to which it gave over 6 eV, HSE06 missed the measured gap, mostly an edge of absorption, by 0.65 eV on average, and was usually too narrow.", "Coordinates of k are in the reciprocal axes of the conventional cell.", "The remaining notes are on the crystal's structure and ground state.", "The gap in r²SCAN is typically 20 to 30% too narrow, by our tests."], "values": {"refractive_index_at_long_wavelengths": 1.67, "electronic_permittivity": 2.8, "refractive_index_at_589_nm": 1.69, "refractive_index_at_589_nm_by_polarisation": {"along b": 1.67, "at 20° from c": 1.69, "at 50° from a": 1.71}, "birefringence_at_long_wavelengths": 0.033, "birefringence_at_589_nm": 0.034, "abbe_number": 58, "onset_of_direct_absorption_at_1_per_μm_eV": 6.93, "onset_above_band_gap_eV": 0.23, "onset_of_direct_absorption_at_10_per_μm_eV": 7.17, "direct_absorption_at_589_nm_per_μm": 0, "efficiency_of_an_ideal_solar_cell_0.5_μm_thick_by_direct_absorption_percent": 0.0}, "structure": {"cell": {"a": 4.764, "b": 5.928, "c": 9.383, "beta": 119.84}, "sites": [["Li", "2a", 0, 0, 0], ["Li", "4e", 0.3128, 0.2509, 0.2965], ["Sc", "2c", 0, 0, 0.5], ["B", "4e", 0.3908, 0.6931, 0.3757], ["O", "4e", 0.1224, 0.7357, 0.3898], ["O", "4e", 0.3072, 0.2477, 0.4966], ["O", "4e", 0.3709, 0.5832, 0.2412]], "relaxed_in": "r²SCAN", "starting_structure": "a measured one from the Crystallography Open Database"}, "ground_state": {"method": "r²SCAN", "program": "dft", "energy_above_hull_meV_per_atom": 0, "magnetic_order": "none"}, "notes_on_the_results": {"notes": ["Every transition is moved up by 1.44 eV, which makes the least direct gap 6.74 eV, as in HSE06. The band gap in HSE06 is 6.70 eV, and without phonons nothing is absorbed between the two.", "The transition across r²SCAN's least direct gap, at the zone-boundary point k = (0.5, 0, 0), is weak: its Kane energy 2|p|²/m is 0.05 eV, as a mean over polarisations. The first transition at that point whose mean Kane energy is 1 eV or more lies 1.41 eV higher.", "Some polarisation reaches 1 per μm at 6.89 eV, and at 7.12 eV all of them do, a spread of 0.23 eV. The first polarisation lies at 15° from c and the last at 12° from a, 57° apart.", "Up to 14 eV, the mean ε₂, smoothed, has peaks of 1.7 at 7.4 eV, 2.5 at 8.1 eV and 3.5 at 10.1 eV."]}, "run_times": {"this_property": ["HSE06 single point with band energies (24 atoms, 24 k-points, bands at 4 k-points): 15 s on 16 vCPUs (AMD EPYC).", "r²SCAN single point with independent-particle optics, 2 runs (24 atoms, 72 k-points): 22 s (1 k-point for the optics, 49 empty bands) and 4.4 min (68 empty bands) on 4 vCPUs (AMD EPYC).", "Together these used 23 vCPU-minutes."]}}